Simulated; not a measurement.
{"formula": "AgFeZr2F11", "space_group": "C2/m", "property": "band gap", "method": {"name": "HSE06, without phonons or spin–orbit coupling", "program": "dft", "known_error": "In our tests on 44 magnetic insulators of 3d metals, HSE06 missed the measured gap, mostly an edge of absorption, by 0.7 eV on average, and was usually too wide."}, "notes": ["Whether the gap is direct is judged in the zone of the magnetic cell, which is twice as large as the crystal's primitive cell and folds its bands.", "Excitations within a partly filled d shell can absorb light far below this gap.", "The remaining notes are on the crystal's structure and ground state.", "r²SCAN+U can choose the wrong magnetic order, or give one to a crystal that really has none."], "caution": "The crystal's structure or ground state is in some doubt; see the notes after the results.", "values": {"band_gap_eV": 3.89, "gap_type": "direct", "least_direct_gap_eV": 3.89, "sizes_of_the_largest_moments_within_atomic_spheres_μB": {"Fe": 3.49}}, "structure": {"cell": {"a": 9.323, "b": 6.909, "c": 7.809, "beta": 116.65}, "sites": [["Ag", "2a", 0, 0, 0], ["Fe", "2c", 0, 0, 0.5], ["Zr", "4i", 0.4864, 0, 0.7592], ["F", "2d", 0, 0.5, 0.5], ["F", "4g", 0, 0.3346, 0], ["F", "4i", 0.2418, 0, 0.6544], ["F", "4i", 0.28, 0, 0.1086], ["F", "8j", 0.027, 0.2137, 0.3184]], "relaxed_in": "r²SCAN+U (U = 2.5 eV on Fe)", "starting_structure": "a calculated one from the Open Quantum Materials Database"}, "ground_state": {"method": "r²SCAN+U", "program": "dft", "energy_above_hull_meV_per_atom": 43, "band_gap_eV": 3.18, "magnetic_order": "antiferromagnetic", "kind_of_order_is_decided_in_this_method": false}, "notes_on_the_results": {"notes": ["The remaining notes are on the crystal's structure and ground state.", "The crystal's relaxation moved far from the starting structure.", "The magnetic order is undecided, since the lowest states are too close to rank with confidence.", "The gap depends on the order: in r²SCAN+U and on the same k-points, another state, with a net moment of 4.0 μB per formula unit, has a gap that is 0.06 eV narrower."]}, "run_times": {"this_property": ["HSE06 single point with band energies (30 atoms, 12 k-points, bands at 4 k-points, spin-polarised): 78 s on 16 vCPUs (AMD EPYC)."]}}